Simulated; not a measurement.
{"formula": "Ti3Rh4Au", "space_group": "R-3m", "property": "optical response and colour of a metal", "method": {"name": "r²SCAN", "program": "dft", "known_error": "In our tests on 21 metals, its reflectance near 633 nm missed the measured one by 4 percentage points in the median, but by 19 to 28 in copper, TiN and AuAl₂, and in an earlier test by 38 in VN."}, "notes": ["The spectrum is that of independent particles, without local fields or spin–orbit coupling. The free electrons' damping isn't calculated, but taken as 0.1 eV. The transitions between bands are smeared by 0.1 eV, and their lifetimes, which would smooth peaks and dips, are left out.", "A reflectance is a flat surface's at normal incidence, and the colour is that of its mirror reflection in daylight. They and ε are means over polarisations. The film is free-standing and has that mean ε, and the sunlight is AM1.5G. The sphere is far smaller than the wavelength, and a value for a range is a mean over photon energy. The dip is the lowest clear local minimum from 390 to 750 nm, and its place is only rough.", "The lowest plasmon is taken as the first energy at which ε₁ rises through zero with an ε₂ under 2, or under 5 if that zero is sharp. The strongest peak of energy loss can lie far higher. Over 8 eV ε₁ often grazes zero, so the plasmon can be many eV wide, and another zero could have counted. Its energy hasn't been tested against measurement."], "values": {"unscreened_plasma_energy_of_free_electrons_eV": 2.91, "least_unscreened_plasma_energy_over_polarisations_eV": 2.69, "polarisation_of_plasmon_and_onset": "across c", "lowest_plasmon_eV": 12.53, "interband_onset_eV": null, "reflectance_percent": {"450 nm": 59, "550 nm": 53, "633 nm": 49, "650 nm": 49}, "permittivity_at_633_nm": {"ε1": 13, "ε2": 21}, "dip_in_reflectance": {"wavelength_nm": 640, "reflectance_percent": 49}, "interband_ε2": {"0.5 eV": 59, "0.75 eV": 43, "1 eV": 32, "1.25 eV": 28, "1.5 eV": 28, "2 eV": 21, "3 eV": 28, "5 eV": 9.4}, "colour_CIELAB": {"L*": 78, "a*": -1, "b*": -5, "C*": 5}, "sunlight_absorbed_by_an_opaque_piece_percent": 44, "daylight_through_a_10_nm_film_percent": 17, "width_of_hyperbolic_range_eV": 0.0, "absorption_of_a_small_sphere_in_water_um2_per_um3": {"400 to 700 nm": 7.6, "700 to 1350 nm": 4.1}, "mean_interband_ε2_from_800_to_2500_nm": 36}, "structure": {"cell": {"a": 4.367, "c": 21.577}, "sites": [["Ti", "3a", 0, 0, 0], ["Ti", "6c", 0, 0, 0.2424], ["Rh", "6c", 0, 0, 0.1129], ["Rh", "6c", 0, 0, 0.3682], ["Au", "3b", 0, 0, 0.5]], "relaxed_in": "r²SCAN", "starting_structure": "a guess, made by putting other elements into another crystal's structure, and relaxing or resizing it with learned potentials"}, "ground_state": {"method": "r²SCAN", "program": "dft", "energy_above_hull_meV_per_atom": 21, "magnetic_order": "none"}, "notes_on_the_results": {"notes": ["The free electrons' plasma energy is 2.91 eV (3.0 across c and 2.7 along c). The plasmon is given for light polarised across c, where the crystal conducts best. That polarisation's ε₁ first rises through zero at 0.57 eV, but with an ε₂ of 53 that is too damped to count as a plasmon. The lowest zero that is sharp, or has little loss, is the plasmon at 12.53 eV.", "Up to 8 eV, the mean ε₂ of the transitions between bands has a local peak of 32 at 2.6 eV. For light polarised across c, the ε₂ of the transitions between bands is already over 1 at 0.3 eV, the lowest energy that is looked at, so no onset is given. A clear window, in which it stays under 1 just above the plasmon, is looked for only where the plasmon lies under 5 eV.", "At 633 nm, depending on the polarisation, it reflects 46% across c and 55% along c, a contrast of 9 points.", "The absorption of a small sphere of it in water has no strong, clear peak between 0.5 and 5 eV, but rises to 45 μm² per μm³ by 5 eV. The sphere's plasmon needs ε₁ near −3.5 and a small ε₂.", "From 2.72 eV to 3.20 eV, ε₁ is negative for one polarisation and positive for another, and that is the widest of several such stretches. But to count as hyperbolic it has to be larger in size than ε₂ in both, and no such range is 0.05 eV wide. Within that stretch it comes nearest at 2.88 eV, where ε is 6.6 + 30i across c and −3.8 + 25i along c."]}, "run_times": {"this_property": ["r²SCAN single point with independent-particle optics (8 atoms, 500 k-points, 135 bands, k·p interpolation between the k-points): 1.8 min on 4 vCPUs (AMD EPYC)."]}}